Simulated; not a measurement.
{"formula": "Bi6MgO8(SO4)2", "space_group": "C2", "property": "point defect", "of": {"defect": "Li on Mg's site"}, "method": {"name": "HSE06 supercell at one k-point, with the atoms held where r²SCAN left them after a search in PBEsol, and corrected for its size", "program": "VASP 6.6.1, with our DFT code for the band gap and the permittivities, and pydefect 0.10.1 for the correction", "known_error": "Only two deep acceptors' levels were checked, which were 0.06 and 0.13 eV deeper than measured; it binds localised holes less deeply than our study in r²SCAN, by up to 2 eV in the widest gaps."}, "notes": ["Charges from +1 to −1 were calculated, in a supercell of 75 atoms whose images lie 11.3 Å apart. There, at one mean-value k-point, away from Γ, VASP relaxed nine defect structures with PBEsol, and then, with r²SCAN, the best at each charge that the defect held. A relaxation stops, often at its first step in the second functional, once it is predicted to gain under 4 meV more in the first or 8 meV in the second, and that gain is counted. One that runs out of steps may have up to 50 meV left. The size correction (after Kumagai and Oba) uses a static permittivity of 13 to 28 by axis.", "This Li has no valence electron left to give once the defect's charge is −1, so at +1 the further holes are on the host's atoms. Only the nearest neighbours are listed, so longer bonds may be left out.", "The remaining notes are on the crystal's structure and ground state.", "With spin–orbit coupling a gap in r²SCAN is usually too narrow, so it needn't be nearer the real one than the gap without."], "caution": "Some of these results are doubtful; see the notes after them.", "values": {"host_band_gap_eV": 4.3, "stable_charges": [1, 0, -1], "transition_levels": [{"charges": "+1/0", "above_valence_band_eV": 0.7, "below_conduction_band_eV": 3.6}, {"charges": "0/-1", "above_valence_band_eV": 0.73, "below_conduction_band_eV": 3.57}]}, "structure": {"cell": {"a": 15.557, "b": 5.543, "c": 11.347, "beta": 131.85}, "sites": [["Bi", "4c", 0.0221, 0, 0.6947], ["Bi", "4c", 0.1535, 0.5054, 0.6457], ["Bi", "4c", 0.1608, 0.5787, 0.9906], ["Mg", "2a", 0, 0.9898, 0], ["S", "4c", 0.142, 0.4674, 0.2733], ["O", "2b", 0, 0.2774, 0.5], ["O", "2b", 0, 0.7558, 0.5], ["O", "4c", 0.0696, 0.4965, 0.3145], ["O", "4c", 0.093, 0.9313, 0.9436], ["O", "4c", 0.1061, 0.2437, 0.1776], ["O", "4c", 0.1192, 0.6775, 0.1723], ["O", "4c", 0.1622, 0.7286, 0.8111], ["O", "4c", 0.1729, 0.2339, 0.8141], ["O", "4c", 0.2348, 0.9551, 0.5871]], "relaxed_in": "r²SCAN", "starting_structure": "a guess, made by putting other elements into another crystal's structure, and relaxing or resizing it with learned potentials"}, "ground_state": {"method": "r²SCAN", "program": "our DFT code", "energy_above_hull_meV_per_atom": 0, "magnetic_order": "none"}, "notes_on_the_results": {"notes": ["VASP then ran HSE06 on four of the defect's structures and on the perfect cell, with the atoms held. Those are the states that were stable in r²SCAN or might become so, and the hybrid hasn't tested any other charge. The valence-band top is the perfect cell's highest level, moved by r²SCAN's step from its k-point to the true top, and the gap of 4.3 eV is HSE06's by our DFT code. These values leave out spin–orbit coupling, which narrows the ground state's gap by 0.33 eV.", "As the Fermi level rises through the gap, the defect's charge goes from +1 to 0, then −1. (+1/0) lies 0.70 eV above the valence-band top and 3.60 eV below the conduction-band bottom. (0/−1) lies 0.73 eV above the valence-band top and 3.57 eV below the conduction-band bottom.", "Counting from the valence-band top, the study from r²SCAN's energies, in the same gap, has (+1/0) unsettled at 0.61 eV; (0/−1) at 0.94 eV. That study's energy at a charge of 0 isn't plain r²SCAN's, whose self-interaction tends to spread a carrier. The trapped hole's energy is taken from its orbital, as calculated in the same structure without that carrier.", "At a charge of −1, it has 4 O at 1.95 to 2.06 Å, where Mg had 6 O at 1.96 to 2.33 Å (of which 2 O are now 2.71 Å away), and lies 0.3 Å off the site. At a charge of 0, with one unpaired electron and 50% of the atoms' spin on one O, it has 4 O at 1.96 to 2.03 Å, where Mg had 6 O at 1.96 to 2.33 Å (of which 2 O are now 2.72 Å away), and lies 0.3 Å off the site. At a charge of +1, it has 4 O at 1.98 to 2.07 Å, where Mg had 6 O at 1.96 to 2.33 Å (of which 2 O are now 2.69 Å away), and lies 0.3 Å off the site.", "With self-interaction taken out, the study in r²SCAN traps a hole 0.94 eV from the valence-band top, at a charge of 0. Methods can differ by half an eV or more on such a carrier, even on one structure.", "The charge 0 is stable by only 0.02 eV, which is within this method's error, so it may not be stable at all. In the study in r²SCAN, the last hole at a charge of +1 is bound hardly more deeply, if at all, than one that traps itself in the perfect crystal, which gains 0.67 eV with its self-interaction avoided. So it may belong or pass to the host, and that charge may not be stable. In such a compound of Bi, HSE06's gap may be too wide as well as too narrow, and the levels' depths err with it.", "The remaining notes are on the crystal's structure and ground state.", "Without spin–orbit coupling, a wide gap in r²SCAN of an oxide of Bi is typically within about 10% of the measured edge of absorption."]}, "run_times": {"this_property": ["Our DFT code, r²SCAN single point (25 atoms, 24 k-points): 19 s on 4 vCPUs (Intel Xeon).", "Our DFT code, HSE06 single point with band energies (25 atoms, 24 k-points, bands at 1 k-point): 2.5 min on 16 vCPUs (Intel Xeon).", "Our DFT code, r²SCAN single point with band energies (25 atoms, 72 k-points, bands at 4 k-points): 15 s on 16 vCPUs (Intel Xeon).", "Our DFT code, r²SCAN DFPT Γ-point phonons, permittivity and Born charges with their ground state (25 atoms, 24 k-points, further k-points of its own for the field's response): 2.3 min on 16 vCPUs (Intel Xeon).", "pydefect, finite-size charge corrections, 18 runs: 2 to 5 s each on 4 vCPUs (AMD EPYC), summing to 54 s.", "Its runs, timed or not, include those on the perfect crystal, and the semilocal search for the defect's structures."]}}